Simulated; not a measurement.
{"formula": "Ni3Sb4O6F6", "space_group": "I-43m", "property": "orbital make-up of the electronic states", "method": {"name": "r²SCAN+U (U = 2.4 eV on Ni), with Löwdin's projections of the states", "program": "our DFT code", "known_error": "In our tests on eleven compounds of Cr to Ni, VASP's U, which acts on other orbitals than our DFT code's, gave the d states 1 to 9 points more of the valence edge, in one made the lowest empty state another band's, and moved the d states' centre up by up to 0.4 eV and the anion's p down by up to 0.6 in the five where those were compared, while another choice of orbitals often changes a share by 10 to 60% of itself."}, "notes": ["Our DFT code projects the states on free atoms' orbitals, made orthogonal by Löwdin's method, and our own script averages over energy, so counts and shares are approximate.", "A shell's centre is the mean energy of the middle 80% of its filled states, over all its element's atoms, and its marks are the means around their 10% and 90% points. Its count includes its share of the bonds, so a formally empty shell has one too.", "What a shell has below the lowest energy that is counted, as in the 2s bands of N, O and F, is left out, so its count can be short.", "Energies are from the valence-band top, and states are counted down to −12 eV, or −17 for Sb 5s. A shell may have gaps between its marks, so its centre is a mean and needn't be a level. Weight in a distant band can pull a mark far out, and the centre too.", "The U lowers the filled states of the shell that it acts on and raises the empty ones, so these figures depend on its size.", "The shares of the highest filled and the lowest empty state are means over any states that are degenerate with them. Those within 0.3 eV can differ, since a flatter band nearby can outweigh that state.", "The rest of the states lies in shells that aren't named, such as most elements' outer s, or in no orbital, as between the atoms. Most metals' empty p shells aren't projected on, so their neighbours' counts and shares take in part of that weight.", "These states are calculated without spin–orbit coupling, which would split Sb 5p.", "The remaining notes are on the crystal's structure and ground state.", "In our tests on oxides of divalent Mn or Ni, the gap in r²SCAN with a U was mostly too narrow, by up to 1.8 eV.", "r²SCAN+U can choose the wrong magnetic order, or give one to a crystal that really has none."], "values": {"filled_shells": {"Ni 3d": {"electrons_per_atom": 8.2, "centre_eV": -1.8, "lower_mark_eV": -4.7, "upper_mark_eV": -0.3}, "Sb 5s": {"electrons_per_atom": 1.5, "centre_eV": -5.4, "lower_mark_eV": -8.7, "upper_mark_eV": -0.4}, "Sb 5p": {"electrons_per_atom": 1.5, "centre_eV": -2.97, "lower_mark_eV": -5.4, "upper_mark_eV": -0.3}, "O 2p": {"electrons_per_atom": 5.1, "centre_eV": -2.89, "lower_mark_eV": -6.7, "upper_mark_eV": -0.6}, "F 2p": {"electrons_per_atom": 5.7, "centre_eV": -2.8, "lower_mark_eV": -4.8, "upper_mark_eV": -0.9}}, "shares_within_0.3_eV_of_the_valence_band_top_percent": {"Ni 3d": 34, "O 2p": 30, "F 2p": 15, "Sb 5p": 10, "Sb 5s": 9, "the rest": 2}, "shares_within_0.3_eV_of_the_conduction_band_bottom_percent": {"Sb 5p": 76, "Ni 3d": 4, "F 2p": 2, "O 2p": 1, "the rest": 18}, "shares_of_the_highest_filled_state_percent": {"O 2p": 45, "Ni 3d": 36, "F 2p": 15, "the rest": 3}, "shares_of_the_lowest_empty_state_percent": {"Sb 5p": 77, "Ni 3d": 4, "F 2p": 1, "O 2p": 1, "the rest": 18}}, "structure": {"cell": {"a": 8.103}, "sites": [["Ni", "6b", 0, 0.5, 0.5], ["Sb", "8c", 0.1622, 0.1622, 0.1622], ["O", "12e", 0.251, 0, 0], ["F", "12d", 0.25, 0.5, 0]], "relaxed_in": "r²SCAN+U (U = 2.4 eV on Ni)", "starting_structure": "a measured one from the Crystallography Open Database"}, "ground_state": {"method": "r²SCAN+U", "program": "our DFT code", "energy_above_hull_meV_per_atom": 0, "magnetic_order": "antiferromagnetic"}, "run_times": {"this_property": ["Our DFT code, r²SCAN+U single point with density of states (38 atoms, 3×3×3 k-mesh, 7×7×7 k-mesh for the density of states, spin-polarised): 96 s on 16 vCPUs (AMD EPYC)."]}}